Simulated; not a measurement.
{"formula": "CoZrF6", "space_group": "R-3", "property": "vacancy", "of": {"defect": "F vacancy", "charge": 0}, "method": {"name": "r²SCAN+U (U = 2.3 eV on Co) supercell, relaxed in a fixed cell", "program": "dft", "known_error": ""}, "notes": ["It is in an antiferromagnetic supercell of 64 atoms that repeats every 11.0 Å.", "With a U, the energy of elemental F has a shift that is fitted to measured formation enthalpies.", "In the compound the chemical potential of F is at most its element's, and wherever it is lower, the vacancy costs less by as much.", "Only the neutral defect was calculated, though in a crystal with a gap a charged one may cost less.", "The remaining notes are on the crystal's structure and ground state.", "In our tests on five chlorides and bromides, the gap in r²SCAN with a U was up to 1.5 eV too narrow. We have tested no fluoride, whose gap may be several eV too narrow.", "r²SCAN+U can choose the wrong magnetic order, or give one to a crystal that really has none."], "structure": {"cell": {"a": 5.481, "c": 13.91}, "sites": [["Co", "3a", 0, 0, 0], ["Zr", "3b", 0, 0, 0.5], ["F", "18f", -0.0029, 0.4075, 0.7498]], "relaxed_in": "r²SCAN+U (U = 2.3 eV on Co)", "starting_structure": "a measured one from the Crystallography Open Database"}, "values": {"formation_energy_with_its_atom_put_in_its_element_eV": 6.31, "element_as": "F₂'s fitted energy", "change_of_net_moment_muB": 1.0}, "ground_state": {"method": "r²SCAN+U", "program": "dft", "energy_above_hull_meV_per_atom": 21, "magnetic_order": "antiferromagnetic"}, "notes_on_the_results": {"notes": ["A magnetic order or a slight distortion makes its F atoms unlike, and this is the cheapest that was calculated.", "Relaxing moves the nearest atoms: 1 Zr by 0.09 Å inwards; 1 Co by 0.34 Å inwards. The only distance that shortens by 0.4 Å or more, to under 3.6 Å, is Co–Zr, from 3.92 to 3.46 Å.", "The crystal's gap in r²SCAN+U is 4.00 eV, and the vacancy leaves 2.0 electrons in it, about 0.7 eV above the valence band, and 1.0 electrons in it, about 2.4 eV above the valence band.", "Taken as a simple anion's, the vacancy frees one electron. A U can hold it on single atoms, so relaxations were started with it on chosen atoms, and with none chosen. In the lowest, no single atom with a U takes up much of it. Every start ended in that state. Other placements may be lower.", "A learned potential (PET-OMat) gave DFT its first guesses, and found no other low minimum by pushing the atoms around this vacancy. Also relaxed: another F, at the same energy (its largest move is Co's 0.35 Å, its shortest new contact is Co–Zr at 3.47 Å and its highest filled level lies about 2.4 eV above the valence band); a third F, at the same energy (its largest move is Co's 0.35 Å, its shortest new contact is Co–Zr at 3.46 Å and its highest filled level lies about 2.4 eV above the valence band)."]}, "run_times": {"this_property": ["The learned potential PET-OMat, relaxations of a supercell with a vacancy (63 atoms, 3 defect positions): 76 s on 16 vCPUs (AMD EPYC).", "r²SCAN+U relaxation in a fixed cell, 10 runs (9 k-points, spin-polarised): from 74 s (64 atoms, 5 steps) to 7.9 min (63 atoms, 15 steps) on 16 vCPUs (AMD EPYC), summing to 55 min.", "r²SCAN+U single point (16 atoms, 36 k-points, spin-polarised): 18 s on 4 vCPUs (AMD EPYC).", "r²SCAN+U single point, 4 runs (spin-polarised): from 10 s (16 atoms, 64 k-points) to 75 s (63 atoms, 16 k-points) on 16 vCPUs (AMD EPYC), summing to 3.6 min.", "Together these used 16 vCPU-hours.", "Its runs, timed or not, include those on the perfect crystal, but not any shared ones behind its element's energy."]}}